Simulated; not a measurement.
{"formula": "AgCoF4", "space_group": "C2/m", "property": "orbital make-up of the electronic states", "method": {"name": "r²SCAN+U (U = 2.3 eV on Co), with Löwdin's projections of the states", "program": "our DFT code", "known_error": "In our tests on eleven compounds of Cr to Ni, VASP's U, which acts on other orbitals than our DFT code's, gave the d states 1 to 9 points more of the valence edge, in one made the lowest empty state another band's, and moved the d states' centre up by up to 0.4 eV and the anion's p down by up to 0.6 in the five where those were compared, while another choice of orbitals often changes a share by 10 to 60% of itself."}, "notes": ["Our DFT code projects the states on free atoms' orbitals, made orthogonal by Löwdin's method, and our own script averages over energy, so counts and shares are approximate.", "A shell's centre is the mean energy of the middle 80% of its filled states, over all its element's atoms, and its marks are the means around their 10% and 90% points. Its count includes its share of the bonds, so a formally empty shell has one too.", "What a shell has below the lowest energy that is counted, as in the 2s bands of N, O and F, is left out, so its count can be short.", "Energies are from the valence-band top, and states are counted down to −12 eV. A shell may have gaps between its marks, so its centre is a mean and needn't be a level. Weight in a distant band can pull a mark far out, and the centre too.", "The U lowers the filled states of the shell that it acts on and raises the empty ones, so these figures depend on its size.", "The shares of the highest filled and the lowest empty state are means over any states that are degenerate with them. Those within 0.3 eV can differ, since a flatter band nearby can outweigh that state.", "The rest of the states lies in shells that aren't named, such as most elements' outer s, or in no orbital, as between the atoms. Most metals' empty p shells aren't projected on, so their neighbours' counts and shares take in part of that weight.", "The remaining notes are on the crystal's structure and ground state.", "In our tests on five chlorides and bromides, the gap in r²SCAN with a U was up to 1.5 eV too narrow. We have tested no fluoride, whose gap may be several eV too narrow.", "r²SCAN+U can choose the wrong magnetic order, or give one to a crystal that really has none."], "caution": "The crystal's structure or ground state is in some doubt; see the notes after the results.", "structure": {"cell": {"a": 11.753, "b": 3.894, "c": 8.283, "beta": 120.92}, "sites": [["Ag", "4i", 0.1544, -0.5, 0.11], ["Co", "4i", -0.0072, 0, 0.6804], ["F", "4i", 0.1439, 0, 0.2767], ["F", "4i", 0.1378, 0, 0.9327], ["F", "4i", 0.1207, 0, 0.601], ["F", "4i", 0.5055, 0, 0.3097]], "relaxed_in": "r²SCAN+U (U = 2.3 eV on Co)", "starting_structure": "a calculated one from the Alexandria database"}, "values": {"filled_shells": {"Ag 4d": {"electrons_per_atom": 9.9, "centre_eV": -1.06, "lower_mark_eV": -2.7, "upper_mark_eV": -0.4}, "Co 3d": {"electrons_per_atom": 6.6, "centre_eV": -5.85, "lower_mark_eV": -8.1, "upper_mark_eV": -2.2}, "F 2p": {"electrons_per_atom": 5.7, "centre_eV": -4.18, "lower_mark_eV": -6.3, "upper_mark_eV": -2.5}}, "shares_within_0.3_eV_of_the_valence_band_top_percent": {"Ag 4d": 74, "F 2p": 21, "Co 3d": 4, "the rest": 1}, "shares_within_0.3_eV_of_the_conduction_band_bottom_percent": {"Co 3d": 85, "F 2p": 12, "Ag 4d": 2, "the rest": 1}, "shares_of_the_highest_filled_state_percent": {"Ag 4d": 72, "F 2p": 24, "Co 3d": 3}, "shares_of_the_lowest_empty_state_percent": {"Co 3d": 87, "F 2p": 11, "Ag 4d": 1, "the rest": 1}}, "ground_state": {"method": "r²SCAN+U", "program": "our DFT code", "energy_above_hull_meV_per_atom": 29, "magnetic_order": "antiferromagnetic"}, "notes_on_the_results": {"notes": ["The remaining notes are on the crystal's structure and ground state.", "The crystal's relaxation moved far from the starting structure.", "The crystal lies 29 meV per atom above another structure of this formula, one built by analogy with a form of AgPdF₄, in space group P2_1/c.", "The electrons with a U may settle in several states, and this is the lowest that a search found in this cell."]}, "run_times": {"this_property": ["Our DFT code, r²SCAN+U single point with density of states (24 atoms, 80 k-points, 640-point k-mesh for the density of states, spin-polarised): 2.3 min on 16 vCPUs (AMD EPYC)."]}}